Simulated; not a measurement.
{"formula": "BaSr2Zn2", "space_group": "C2/c", "property": "relaxed structure and formation energy", "method": {"name": "r²SCAN", "program": "dft", "known_error": "On alloys and other crystals with few anions or none in our tests, it missed measured formation enthalpies by 0.05 eV per atom and volumes by 1.5% on average. Its competing phases and elements may have used any of our builds. Put on one zero, their energies agreed within 0.13 meV per atom in nine of ten, but about one magnetic run in fifty ended in another state."}, "notes": ["The states at the Fermi level are averaged over about 0.1 eV."], "structure": {"cell": {"a": 15.279, "b": 6.896, "c": 8.554, "beta": 119.93}, "sites": [["Ba", "4e", 0, 0.1002, 0.25], ["Sr", "8f", 0.2061, 0.4578, 0.8143], ["Zn", "8f", 0.0332, 0.3832, 0.9223]], "relaxed_in": "r²SCAN", "before_relaxation": {"source": "a calculated one from the Alexandria database", "space_group": "C2/c", "cell": {"a": 14.954, "b": 7.026, "c": 8.539, "beta": 119.76}, "sites": [["Ba", "4e", 0, 0.1112, 0.25], ["Sr", "8f", 0.2099, 0.4477, 0.8107], ["Zn", "8f", 0.0365, 0.3683, 0.9275]]}}, "values": {"formation_energy_eV_per_atom": null, "cohesive_energy_eV_per_atom": 1.84, "band_gap_eV": 0.0, "states_at_fermi_level_per_eV_per_atom": 0.64, "unenhanced_sommerfeld_coefficient_mJ_per_K2_per_mol_of_atoms": 1.5, "density_g_per_cm3": 3.77, "volume_Å3_per_atom": 39.05, "magnetic_order": "ferrimagnetic", "kind_of_order_is_decided_in_this_method": true, "net_moment_μB_per_formula_unit": 0.04, "dimensions_of_bonding": 3, "is_polar": false, "nearest_neighbours_Å": {"Zn–Zn": 2.59, "Sr–Zn": 3.22, "Ba–Zn": 3.58}, "neighbours": {"Ba": "6 Zn (2 at 3.58, 2 at 3.65 and 2 at 3.79 Å), 4 Sr (2 at 4.22 and 2 at 4.28 Å) and 2 Ba at 4.49 Å", "Sr": "3 Zn (1 at 3.22 and 2 at 3.25 Å), 3 Sr (1 at 3.98 and 2 at 4.05 Å) and 2 Ba at 4.22 and 4.28 Å [1 more Zn at 4.18 Å]", "Zn": "2 Zn at 2.59 and 2.60 Å (123° apart), 3 Sr (1 at 3.22 and 2 at 3.25 Å) and 3 Ba (1 at 3.58, 1 at 3.65 and 1 at 3.79 Å)"}, "energy_above_hull_meV_per_atom": null}, "notes_on_the_results": {"notes": ["A learned potential took the first steps in at least one of the crystal's relaxations, and DFT finished the one that gave this structure. No distortion of lower symmetry was looked for, except any that an order of spins or orbitals brings, so the crystal may be unstable against one.", "The energy above the hull has no value, since the competing phases weren't searched for spins that no one atom holds, which could lower them too. Nor were the elements, so the formation energy, which such spins could change by much of its size, has no value either. Another structure of this formula, one from Alexandria in space group P4/mbm, lies 18 meV per atom below the crystal's state without spin.", "The spin density's absolute value adds up to 1.21 μB per formula unit, and the moments within atomic spheres, without their signs, to 0.08. Before it's relaxed, this state lies 7.0 meV per atom below the one without spin. DFT often gives a metal weak moments that the real one lacks, so this one's may not be real."]}, "run_times": {"relaxation_and_ground_state": ["The learned potential PET-MAD, first guess at the structure, which DFT may not use (10 atoms): 14 s on 4 vCPUs (AMD EPYC).", "r²SCAN single point, 3 runs (10 atoms): from 13 s (96 k-points, light settings) to 50 s (30 k-points, spin-polarised) on 4 vCPUs (Intel Xeon), summing to 97 s.", "r²SCAN single point, 2 runs (10 atoms, 96 k-points, spin-polarised, light settings): 10 to 11 s each on 16 vCPUs (AMD EPYC).", "r²SCAN relaxation, 3 runs (10 atoms): from 11 s (240 k-points, 3 steps) to 30 s (48 k-points, spin-polarised, 4 steps) on 16 vCPUs, summing to 54 s.", "r²SCAN single point, 16 runs: from 14 s (10 atoms, 48 k-points, light settings) to 7.0 min (10 atoms, 240 k-points, spin-polarised) on 4 vCPUs (Intel Xeon), summing to 38 min.", "r²SCAN relaxation (10 atoms, 240 k-points, spin-polarised, 4 steps): 2.6 min on 16 vCPUs (Intel Xeon).", "r²SCAN single point with band energies (10 atoms, 240 k-points, bands at 185 k-points, spin-polarised): 11 min on 4 vCPUs (Intel Xeon).", "Together these used 4.4 vCPU-hours."]}}